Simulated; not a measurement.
{"formula": "KRa4F10", "space_group": "I4/m", "property": "electric field gradients and quadrupole couplings", "method": {"name": "r²SCAN", "program": "dft", "known_error": "In our tests on 74 crystals, none a known magnet or with a U, 83 quadrupole couplings lay typically 10% from the measured ones, but small ones can be far off, and in four salts with nearly degenerate d orbitals Fe's Mössbauer splittings were mostly 1.6 to 3 times too large."}, "notes": ["The gradients are for atoms at rest. Vzz is the tensor's principal value of largest size. A coupling is the size of eQVzz/h, for the isotope's tabulated quadrupole moment Q (Stone, IAEA, INDC(NDS)-0833, 2021). A site's number counts its element's sites in the structure's order.", "We haven't compared a gradient at Ra with measurement, so the known error doesn't cover it.", "The gradients are those of the magnetic state, whose order, uneven filling of the orbitals or slight distortion can give a site a gradient or an asymmetry that the structure's symmetry forbids. Where it makes a site's atoms differ, the largest is given. An NQR line leaves out the hyperfine field of that order, which would split it.", "The values leave out spin–orbit coupling.", "The remaining notes are on the crystal's structure and ground state.", "Nearly all the compounds of Ra from which the hull is built are copies of like elements' compounds, so a missing competing phase is likelier than usual.", "r²SCAN can give a metal moments that are too large, or that the real one lacks, and can choose the wrong order."], "caution": "Some of these results are doubtful; see the notes after them.", "structure": {"cell": {"a": 10.05, "c": 6.359}, "sites": [["K", "2a", 0, 0, 0], ["Ra", "8h", 0.2008, 0.3984, 0], ["F", "4d", 0, 0.5, 0.25], ["F", "16i", 0.0993, 0.2057, 0.2537]], "relaxed_in": "r²SCAN", "starting_structure": "a guess, made by putting other elements into another crystal's structure, with its cell estimated from like compounds, by learned potentials and a fit to DFT's volumes"}, "values": {"sites": {"K": {"Vzz_1e21_V_per_m2": 0.07, "asymmetry": 0.0, "Vzz_axis": "along c", "isotope": "39K", "quadrupole_coupling_size_MHz": 0.103, "highest_NQR_line_MHz": 0.052}, "Ra": {"Vzz_1e21_V_per_m2": 8.68, "asymmetry": 0.19}, "F1": {"Vzz_1e21_V_per_m2": 0.06, "asymmetry": 0.0}, "F2": {"Vzz_1e21_V_per_m2": 3.73, "asymmetry": 0.32}}}, "ground_state": {"method": "r²SCAN", "program": "dft", "energy_above_hull_meV_per_atom": 52, "magnetic_order": "ferromagnetic", "kind_of_order_is_decided_in_this_method": false}, "notes_on_the_results": {"notes": ["At Ra, F1 and F2, a coarser mesh of k-points may change the gradient by up to a quarter, or by 0.04 × 10²¹ V/m² where it is small.", "The remaining notes are on the crystal's structure and ground state.", "The magnetic order is undecided, since a rougher run with opposed spins, which are slight within the atomic spheres, ended near or below parallel spins and wasn't followed up.", "The ground state's Fermi level lies less than 0.1 eV below a gap of about 6.8 eV, with 1 hole between them for every 15 atoms. The crystal's carriers and moments are those of holes in its anions' p bands. A functional without exact exchange spreads such holes too far, and so can a hybrid on the same symmetric structure. A real crystal would probably trap them, on single anions or in bonds between two, and not be a magnetic metal."]}, "run_times": {"this_property": ["r²SCAN single point with electric field gradients, 2 runs (15 atoms, spin-polarised): 79 s (320 k-points) and 92 s (640 k-points) on 16 vCPUs (AMD EPYC)."]}}